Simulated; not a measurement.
{"formula": "Rb3Cd2ZnF9", "space_group": "P-3m1", "property": "effective masses", "method": {"name": "r²SCAN without spin–orbit coupling or phonons, as the bare bands' conductivity masses, averaged over each edge's carriers at 300 K", "program": "The DFT code and BoltzTraP2 26.3.1", "known_error": "In our tests against HSE06 with spin–orbit coupling, r²SCAN's mean masses were 8% off for the electrons of 12 semiconductors and 13% off for the holes of nine, which were mostly too light."}, "notes": ["A carrier's mass is the harmonic mean over directions.", "The distance to the next band is the least at one k-point, among the states within 0.1 eV of the edge.", "The remaining notes are on the crystal's structure and ground state.", "The gap of a halide in r²SCAN is typically 25 to 35% too narrow, by our tests."], "structure": {"cell": {"a": 6.085, "c": 7.467}, "sites": [["Rb", "1a", 0, 0, 0], ["Rb", "2d", "1/3", "2/3", 0.3326], ["Cd", "2d", "1/3", "2/3", 0.8213], ["Zn", "1b", 0, 0, 0.5], ["F", "3e", 0.5, 0, 0], ["F", "6i", 0.1584, 0.8416, 0.656]], "relaxed_in": "r²SCAN", "starting_structure": "a calculated one from the Alexandria database"}, "values": {"electron_mass_mₑ": 0.46, "electron_density_of_states_mass_mₑ": 0.45, "effective_density_of_conduction_states_at_300_K_per_cm3": 7.6e+18, "conduction_bottom_at": "Γ", "distance_to_the_next_conduction_band_eV": 2.74, "hole_mass_mₑ": 1.2, "hole_masses_by_direction_mₑ": {"in the ab plane": 1.2, "along c": 1.2}, "hole_density_of_states_mass_mₑ": 7.6, "effective_density_of_valence_states_at_300_K_per_cm3": 5.3e+20, "valence_top_at": "A", "distance_to_the_next_valence_band_eV": 0.0}, "ground_state": {"method": "r²SCAN", "program": "dft", "energy_above_hull_meV_per_atom": 1, "magnetic_order": "none"}, "notes_on_the_results": {"notes": ["Two bands meet at the valence top, to within 5 meV."]}, "run_times": {"this_property": ["r²SCAN single point with band energies, 2 runs (15 atoms, 36 k-points): 6 s (bands at 1 k-point) and 17 s (bands at 38 k-points) on 4 vCPUs.", "r²SCAN single point with band energies, 5 runs (15 atoms, 36 k-points): from 7 s (bands at 88 k-points) to 19 s (bands at 320 k-points) on 16 vCPUs, summing to 63 s.", "BoltzTraP2, band interpolation and Boltzmann transport (15 atoms, 3 bands, 576 irreducible k-points): 14 s on 4 vCPUs (Intel Xeon).", "Together these used 19 vCPU-minutes."]}}